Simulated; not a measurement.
{"formula": "NbFeNi2", "space_group": "I4/mmm", "property": "magnetocrystalline anisotropy and orbital moments", "method": {"name": "r²SCAN with spin–orbit coupling, in the projected form, by second variation, summed by tetrahedra", "program": "dft", "known_error": "On 20 ferromagnetic metals in our tests, given their measured structures and orders, it had the measured easy direction for 16 and the anisotropy constant within a factor of two for 10, but another order can reverse its sign. r²SCAN has no unique form for spins that can tilt. On 60 random magnets with small cells, in the DFT code but with smearing, older PAW data and coarser k-meshes, the spin–orbit part in its multicollinear form, which we trust less, differed from the projected form's by a median of 21%, and had the other sign for 6. In the projected form, second variation came within 10% of self-consistent runs for 56 of the 58 of those that had both."}, "notes": ["The anisotropy field is 2K/M, the magnetic hardness is √(K/μ₀M²), and the bound on the energy product is for a coercivity as large as that field.", "The anisotropy is for 0 K, and includes the dipolar energy. We haven't tested the orbital moments against measurements.", "The remaining notes are on the crystal's structure and ground state.", "r²SCAN puts the magnetic metals Cr, Fe and Co too low in energy beside many of their compounds, so one that has been made can seem unstable, most of all where that element is among its competing phases.", "r²SCAN can give a metal moments that are too large, or that the real one lacks, and can choose the wrong order."], "caution": "Some of these results are doubtful; see the notes after them.", "values": {"anisotropy_constant_MJ_per_m3": 0.24, "anisotropy_energy_meV_per_magnetic_atom": 0.073, "easy_axis": "c", "direction_is_clear_of_the_k_point_error": true, "anisotropy_field_T": 1.1, "magnetic_hardness_parameter": 1.05, "bound_on_the_energy_product_kJ_per_m3": 53, "spin_magnetisation_T": 0.52, "orbital_moments_μB": {"spins along c": {"Nb": -0.001, "Fe": 0.052, "Ni": 0.011}, "spins along a": {"Nb": -0.002, "Fe": 0.047, "Ni": 0.014}}}, "structure": {"cell": {"a": 3.651, "c": 7.463}, "sites": [["Nb", "2a", 0, 0, 0], ["Fe", "2b", 0, 0, 0.5], ["Ni", "4d", 0, 0.5, 0.25]], "relaxed_in": "r²SCAN", "starting_structure": "a calculated one from the Alexandria database"}, "ground_state": {"method": "r²SCAN", "program": "dft", "energy_above_hull_meV_per_atom": 70, "magnetic_order": "ferromagnetic"}, "notes_on_the_results": {"notes": ["Spin–orbit coupling is added to the collinear state by second variation. In r²SCAN the spin moments within atomic spheres are Nb −0.36, Fe 2.51, Ni 0.17 μB. The magnetic atoms are taken to be those of Fe.", "The easy axis is c. Spins at right angles to it, along a, cost 0.073 meV per magnetic atom more, so K = 0.236 MJ/m³, to within about 0.014 from the k-points and how they are summed.", "In meV per magnetic atom, the energy along a less that along c is made of +0.067 from spin–orbit coupling in second variation with smearing, −0.008 from removing the smearing and +0.015 from the dipolar fields between the atoms (without a sample's shape). Half the change in each element's spin–orbit energy is Nb +0.062, Fe +0.181, Ni −0.170. That splits what two elements cause together equally between them, and would add up to the first part if second order were exact.", "Orbital moments are means over a site's atoms, projected on orthogonalised (Löwdin) atomic orbitals, in second variation, and positive where parallel to the atom's spin.", "The elements' parts nearly cancel, so second variation may be far off a self-consistent result.", "The dipolar part is summed over the spin density of the run without spin–orbit coupling. It leaves out each atom's field on itself, taking an atom to be all the points that lie nearest to it. With touching spheres as the atoms, it would be +0.016 meV per magnetic atom, in place of +0.015.", "In its projected form, r²SCAN sees the spin density only along the direction that is being tested, so a tilt of the spins away from that direction has no exchange field.", "The finest k-mesh has 6,912 points. The directions' energies are summed on it by tetrahedra, which have no smearing but converge more slowly with the k-mesh. The density, the spin and orbital moments and the elements' shares have a Gaussian smearing of 0.1 eV. The PAW data and the cutoff, of 561 eV, are the defaults of the DFT code."]}, "run_times": {"this_property": ["r²SCAN single point (4 atoms, 864 k-points, spin-polarised): 11 s on 4 vCPUs (Intel Xeon).", "NumPy and SciPy, dipolar sum over the spin density: 1 s on 4 vCPUs (Intel Xeon).", "r²SCAN single point with force-theorem magnetic anisotropy, continued from the converged state (4 atoms, 864 k-points, 6,912-point k-mesh for the non-self-consistent bands, spin-polarised): 58 s on 4 vCPUs (Intel Xeon).", "Together these used 4.7 vCPU-minutes."]}}